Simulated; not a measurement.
{"formula": "SrCaCd2O4", "space_group": "Cmmm", "property": "effective masses", "method": {"name": "r²SCAN without spin–orbit coupling or phonons, as the bare bands' conductivity masses, averaged over each edge's carriers at 300 K", "program": "The DFT code and BoltzTraP2 26.3.1"}, "notes": ["A carrier's mass is the harmonic mean over directions.", "The distance to the next band is the least at one k-point, among the states within 0.1 eV of the edge.", "The remaining notes are on the crystal's structure and ground state.", "The gap of an oxide of Zn, Cd, In or tetravalent Sn in r²SCAN is often half the real one."], "caution": "Some of these results are doubtful; see the notes after them.", "structure": {"cell": {"a": 6.861, "b": 9.642, "c": 3.423}, "sites": [["Sr", "2a", 0, 0, 0], ["Ca", "2b", 0.5, 0, 0], ["Cd", "4f", 0.25, 0.25, 0.5], ["O", "4h", 0.2617, 0, 0.5], ["O", "4i", 0, 0.2559, 0]], "relaxed_in": "r²SCAN", "starting_structure": "a calculated one, made by putting other elements into a structure from the Materials Project or the Crystallography Open Database and relaxing it with the learned potential PET-OMat"}, "values": {"electron_mass_mₑ": 0.2, "electron_masses_by_direction_mₑ": {"along b": 0.19, "along a": 0.2, "along c": 0.2}, "electron_density_of_states_mass_mₑ": 0.19, "effective_density_of_conduction_states_at_300_K_per_cm3": 2.1e+18, "conduction_bottom_at": "Γ", "distance_to_the_next_conduction_band_eV": 4.01, "hole_mass_mₑ": 0.95, "hole_masses_by_direction_mₑ": {"along b": 0.49, "along c": 1.8, "along a": 1.8}, "hole_density_of_states_mass_mₑ": 3.0, "effective_density_of_valence_states_at_300_K_per_cm3": 1.3e+20, "valence_top_at": "Γ", "distance_to_the_next_valence_band_eV": 0.18}, "ground_state": {"method": "r²SCAN", "program": "dft", "energy_above_hull_meV_per_atom": 29, "magnetic_order": "none"}, "notes_on_the_results": {"notes": ["The gap of these bands, 0.79 eV, is well under HSE06's with spin–orbit coupling, 1.54, so a light band's mass is probably too light."], "on_the_method": {"known_error": "These bands' gap is far from HSE06's, which our tests don't cover, and a light band's mass can then be off by a factor of two or more."}}, "run_times": {"this_property": ["r²SCAN single point with band energies, 2 runs (8 atoms, 224 k-points): 21 s (bands at 93 k-points) and 22 s (bands at 88 k-points) on 4 vCPUs (Intel Xeon).", "r²SCAN single point with band energies, 4 runs (8 atoms, 224 k-points): from 4 s (bands at 253 k-points) to 10 s (bands at 320 k-points) on 16 vCPUs, summing to 25 s.", "BoltzTraP2, band interpolation and Boltzmann transport (8 atoms, 3 bands, 687 irreducible k-points): 28 s on 4 vCPUs (AMD EPYC).", "Together these used 11 vCPU-minutes."]}}